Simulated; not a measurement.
{"formula": "Zr2CS", "space_group": "R3m", "property": "electric field gradients and quadrupole couplings", "method": {"name": "r²SCAN", "program": "dft", "known_error": "In our tests on 74 crystals, 83 quadrupole couplings of various elements lay typically 10% from the measured ones, and within 25% four times in five, though small ones can be far off."}, "notes": ["The gradients are for atoms at rest. Vzz is the tensor's principal value of largest size. A coupling is the size of eQVzz/h, for the isotope's tabulated quadrupole moment Q (Stone, IAEA, INDC(NDS)-0833, 2021). A site's number counts its element's sites in the structure's order."], "caution": "Some of these results are doubtful; see the notes after them.", "values": {"sites": {"Zr1": {"Vzz_1e21_V_per_m2": 1.01, "asymmetry": 0.0, "isotope": "91Zr", "quadrupole_coupling_size_MHz": 4.32, "highest_NQR_line_MHz": 1.29}, "Zr2": {"Vzz_1e21_V_per_m2": 2.14, "asymmetry": 0.0, "isotope": "91Zr", "quadrupole_coupling_size_MHz": 9.12, "highest_NQR_line_MHz": 2.74}, "C": {"Vzz_1e21_V_per_m2": 0.34, "asymmetry": 0.0}, "S": {"Vzz_1e21_V_per_m2": 2.03, "asymmetry": 0.0, "Vzz_axis": "along c", "isotope": "33S", "quadrupole_coupling_size_MHz": 3.41, "highest_NQR_line_MHz": 1.7}}}, "structure": {"cell": {"a": 3.41, "c": 18.464}, "sites": [["Zr", "3a", 0, 0, 0], ["Zr", "3a", 0, 0, 0.1987], ["C", "3a", 0, 0, 0.5951], ["S", "3a", 0, 0, 0.7657]], "relaxed_in": "r²SCAN", "starting_structure": "a calculated one from the Alexandria database"}, "ground_state": {"method": "r²SCAN", "program": "dft", "energy_above_hull_meV_per_atom": 23, "magnetic_order": "none"}, "notes_on_the_results": {"notes": ["By Löwdin's projections, S's p orbital along the axis of Vzz holds 1.53 electrons, and the two across it 1.58 each on average. These counts move charge from anions to cations, so they compare only between sites with like neighbours, and to about 0.03 electron. In our tests an imbalance of under 0.2 electron followed the gradient poorly.", "At Zr1, Zr2 and C, a coarser mesh of k-points may change the gradient by up to a quarter, or by 0.04 × 10²¹ V/m² where it is small.", "The remaining notes are on the crystal's structure and ground state.", "The crystal lies 23 meV per atom above another structure of this formula, a measured one (COD 9008972) in space group P6_3/mmc."]}, "run_times": {"this_property": ["r²SCAN single point with electric field gradients (4 atoms, 17,150 k-points): 18 s on 16 vCPUs (AMD EPYC).", "r²SCAN single point with electric field gradients (4 atoms, 6,912 k-points): 32 s on 4 vCPUs (Intel Xeon).", "r²SCAN single point (4 atoms, 4,000 k-points): 28 s on 4 vCPUs (Intel Xeon).", "Together these used 8.8 vCPU-minutes."]}}